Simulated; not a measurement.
{"formula": "BaSrAu2", "space_group": "P4/mmm", "property": "relaxed structure and formation energy", "method": {"name": "r²SCAN", "program": "our DFT code", "known_error": "On alloys and other crystals with few anions or none in our tests, it missed measured formation enthalpies by 0.05 eV per atom and volumes by 1.5% on average. Its competing phases and elements may have used any of our builds. Put on one zero, their energies agreed within 0.13 meV per atom in nine of ten, but about one magnetic run in fifty ended in another state."}, "notes": ["A learned potential took the relaxation's first steps, and DFT finished it. No distortion of lower symmetry was looked for, except any that an order of spins or orbitals brings, so the crystal may be unstable against one.", "The values with spin–orbit coupling rest on a further run, with no atom moved. All the others leave it out. In our tests on six compounds, our DFT code and VASP differed by 0.01 eV per atom on average in the coupling's effect on the formation energy.", "The hull is built from a list of measured and predicted phases of these elements, in the same method. Most of those were relaxed by a learned potential and then loosely by DFT, which in a few left the potential's cell as it was.", "In our tests the cohesive energies of 22 transition metals missed by 0.4 eV per atom on average, and a compound carries its elements' errors in proportion.", "The states at the Fermi level are averaged over about 0.1 eV.", "The formation energy is relative to bcc Ba, fcc Sr (ferromagnetic in r²SCAN, unlike the real metal; the moments lower that metal by about 8 meV per Sr atom) and fcc Au."], "structure": {"cell": {"a": 3.907, "c": 7.754}, "sites": [["Ba", "1a", 0, 0, 0], ["Sr", "1b", 0, 0, 0.5], ["Au", "2h", 0.5, 0.5, 0.2683]], "relaxed_in": "r²SCAN", "before_relaxation": {"source": "a calculated one from the Alexandria database", "space_group": "P4/mmm", "cell": {"a": 3.95, "c": 7.834}, "sites": [["Ba", "1a", 0, 0, 0], ["Sr", "1b", 0, 0, 0.5], ["Au", "2h", 0.5, 0.5, 0.2691]]}}, "values": {"formation_energy_eV_per_atom": -0.761, "energy_above_hull_meV_per_atom": 44, "cohesive_energy_eV_per_atom": 3.43, "band_gap_eV": 0.0, "states_at_fermi_level_per_eV_per_atom": 0.67, "unenhanced_sommerfeld_coefficient_mJ_per_K2_per_mol_of_atoms": 1.57, "density_g_per_cm3": 8.68, "volume_Å3_per_atom": 29.59, "magnetic_order": "none", "formation_energy_with_spin_orbit_eV_per_atom": -0.75, "band_gap_with_spin_orbit_eV": 0.0, "states_at_fermi_level_with_spin_orbit_per_eV_per_atom": 0.68, "dimensions_of_bonding": 3, "is_polar": false, "nearest_neighbours_Å": {"Sr–Au": 3.3, "Ba–Au": 3.46}, "neighbours": {"Ba": "8 Au at 3.46 Å, 2 Sr at 3.88 Å and 4 Ba at 3.91 Å", "Sr": "8 Au at 3.30 Å and 2 Ba at 3.88 Å", "Au": "4 Sr at 3.30 Å, 4 Ba at 3.46 Å and 1 Au at 3.59 Å"}, "shortest_distances_of_other_pairs_Å": {"Sr–Sr": 3.91}, "lowest_mixture_of_other_formulas": [{"formula": "BaAu", "space_group": "Pnma", "share_of_atoms": 0.5, "formation_energy_eV_per_atom": -0.789, "structure_is_from": "the Materials Project"}, {"formula": "SrAu", "space_group": "P2_1/m", "share_of_atoms": 0.5, "formation_energy_eV_per_atom": -0.822, "structure_is_from": "the Materials Project"}], "energy_above_that_mixture_meV_per_atom": 44}, "notes_on_the_results": {"notes": ["Another structure of this formula, one from Alexandria in space group Amm2, lies 31 meV per atom below the crystal. That structure has a formation energy of −0.792 eV per atom and 31.7 Å³ per atom, and is listed with 4 atoms in its primitive cell. On its own mesh of k-points, that structure's gap is zero in r²SCAN.", "No lower state came from starting with parallel spins."]}, "run_times": {"relaxation_and_ground_state": ["The learned potential PET-MAD, first guess at the structure, which DFT may not use (4 atoms): 14 s on 4 vCPUs (AMD EPYC).", "Our DFT code, r²SCAN single point, 4 runs (4 atoms): from 6 s (64 k-points, spin-polarised) to 14 s (294 k-points, spin-polarised, light settings) on 4 vCPUs, summing to 41 s.", "Our DFT code, r²SCAN relaxation (4 atoms, 300 k-points, 4 steps): 20 s on 4 vCPUs (Intel Xeon).", "Our DFT code, r²SCAN relaxation (4 atoms, 1,728 k-points, 4 steps): 11 s on 16 vCPUs (Intel Xeon).", "Our DFT code, r²SCAN single point with band energies (4 atoms, 384 k-points, bands at 175 k-points): 9 s on 4 vCPUs (AMD EPYC).", "Our DFT code, r²SCAN single point with density of states (4 atoms, 1,152 k-points): 17 s on 4 vCPUs (AMD EPYC).", "Our DFT code, r²SCAN+SOC single point with density of states (4 atoms, 1,152 k-points): 23 s on 16 vCPUs (Intel Xeon).", "Together these used 16 vCPU-minutes."]}}